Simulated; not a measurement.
{"formula": "AgPbBiCl6", "space_group": "P-31c", "property": "electric field gradients and quadrupole couplings", "method": {"name": "r²SCAN+rVV10", "program": "dft", "known_error": "In our tests on 74 crystals, 83 quadrupole couplings of various elements lay typically 10% from the measured ones, and within 25% four times in five, though small ones can be far off."}, "notes": ["The gradients are for atoms at rest. Vzz is the tensor's principal value of largest size. A coupling is the size of eQVzz/h, for the isotope's tabulated quadrupole moment Q (Stone, IAEA, INDC(NDS)-0833, 2021, and for Bi arXiv:2503.19488). The gradients are calculated with harder PAW data than usual, which can change the gradients at elements other than Bi by about a tenth.", "Spin–orbit coupling is left out, which can move the gradients at and beside Pb and Bi. In our tests it moved some heavy elements' by next to nothing, and Bi's in Bi₂Se₃ by over half.", "The remaining notes are on the crystal's structure and ground state.", "r²SCAN+rVV10 puts Cu's and Ag's filled d levels too high, so such a compound's gap is typically 1 to 2 eV too narrow, and can close.", "With spin–orbit coupling a gap in r²SCAN+rVV10 is usually too narrow, so it needn't be nearer the real one than the gap without."], "caution": "Some of these results are doubtful; see the notes after them.", "values": {"sites": {"Ag": {"Vzz_1e21_V_per_m2": -0.07, "asymmetry": 0.0}, "Pb": {"Vzz_1e21_V_per_m2": 2.19, "asymmetry": 0.0}, "Bi": {"Vzz_1e21_V_per_m2": 2.12, "asymmetry": 0.0, "Vzz_axis": "along c", "isotope": "209Bi", "quadrupole_coupling_size_MHz": 21.7, "highest_NQR_line_MHz": 3.61}, "Cl": {"Vzz_1e21_V_per_m2": -9.08, "asymmetry": 0.98, "isotope": "35Cl", "quadrupole_coupling_size_MHz": 17.9, "highest_NQR_line_MHz": 10.3}}}, "structure": {"cell": {"a": 6.9, "c": 12.506}, "sites": [["Ag", "2c", "1/3", "2/3", 0.25], ["Pb", "2b", 0, 0, 0], ["Bi", "2d", "2/3", "1/3", 0.25], ["Cl", "12i", 0.0011, 0.3504, 0.6268]], "relaxed_in": "r²SCAN+rVV10", "starting_structure": "a calculated one from the Alexandria database"}, "ground_state": {"method": "r²SCAN+rVV10", "program": "dft", "energy_above_hull_meV_per_atom": 32, "magnetic_order": "none"}, "notes_on_the_results": {"notes": ["By Löwdin's projections, Bi's p orbital along the axis of Vzz holds 0.60 electrons, and the two across it 0.61 each on average. These counts move charge from anions to cations, so they compare only between sites with like neighbours, and to about 0.03 electron. In our tests an imbalance of under 0.2 electron followed the gradient poorly.", "Where the asymmetry is near 1, Vzz's sign and axis say little."]}, "run_times": {"this_property": ["r²SCAN+rVV10 single point with electric field gradients (18 atoms, 75 k-points, 800 eV cutoff): 65 s on 4 vCPUs (Intel Xeon).", "r²SCAN+rVV10 single point (18 atoms, 75 k-points): 35 s on 4 vCPUs (Intel Xeon).", "Together these used 6.7 vCPU-minutes."]}}